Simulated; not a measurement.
{"formula": "NaScS2", "space_group": "R-3m", "property": "electric field gradients and quadrupole couplings", "method": {"name": "r²SCAN", "program": "dft", "known_error": "In our tests on 74 crystals, 83 quadrupole couplings of various elements lay typically 10% from the measured ones, and within 25% four times in five, though small ones can be far off."}, "notes": ["The gradients are for atoms at rest. Vzz is the tensor's principal value of largest size. A coupling is the size of eQVzz/h, for the isotope's tabulated quadrupole moment Q (Stone, IAEA, INDC(NDS)-0833, 2021).", "The remaining notes are on the crystal's structure and ground state.", "The gap in r²SCAN is typically 20 to 30% too narrow, by our tests."], "values": {"sites": {"Na": {"Vzz_1e21_V_per_m2": -0.31, "asymmetry": 0.0, "Vzz_axis": "along c", "isotope": "23Na", "quadrupole_coupling_size_MHz": 0.79, "highest_NQR_line_MHz": 0.395}, "Sc": {"Vzz_1e21_V_per_m2": 0.27, "asymmetry": 0.0, "isotope": "45Sc", "quadrupole_coupling_size_MHz": 1.43, "highest_NQR_line_MHz": 0.307}, "S": {"Vzz_1e21_V_per_m2": -0.155, "asymmetry": 0.0, "isotope": "33S", "quadrupole_coupling_size_MHz": 0.259, "highest_NQR_line_MHz": 0.13}}}, "structure": {"cell": {"a": 3.76, "c": 19.697}, "sites": [["Na", "3a", 0, 0, 0], ["Sc", "3b", 0, 0, 0.5], ["S", "6c", 0, 0, 0.2391]], "relaxed_in": "r²SCAN", "starting_structure": "a calculated one from the Materials Project"}, "ground_state": {"method": "r²SCAN", "program": "dft", "energy_above_hull_meV_per_atom": 0, "magnetic_order": "none"}, "run_times": {"this_property": ["r²SCAN single point with electric field gradients (4 atoms, 500 k-points): 4 s on 4 vCPUs (AMD EPYC)."]}}